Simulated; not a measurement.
{"formula": "Sr4In2N", "space_group": "I4_1/amd", "property": "phonon-limited electrical resistivity", "method": {"name": "An attempt at harmonic phonons and their coupling to the electrons by linear response in r²SCAN, without spin–orbit coupling", "program": "dft", "known_error": "In our tests, several metals that have been made had an imaginary phonon in PBEsol, and of the 48 that didn't, three had one in r²SCAN."}, "values": {"resistivity_300K_microohm_cm": null}, "structure": {"origin_choice": 2, "cell": {"a": 5.237, "c": 30.694}, "sites": [["Sr", "8e", 0, 0.25, 0.1253], ["Sr", "8e", 0, 0.25, 0.793], ["In", "8e", 0, 0.25, 0.2835], ["N", "4a", 0, 0.75, 0.125]], "relaxed_in": "r²SCAN", "starting_structure": "a calculated one from the Materials Project"}, "ground_state": {"method": "r²SCAN", "program": "dft", "energy_above_hull_meV_per_atom": 0, "magnetic_order": "none"}, "notes_on_the_results": {"notes": ["No value is given. Its phonons are real at the calculated wavevectors but come out imaginary between them, as they do in a crystal that is nearly unstable, or on a mesh that is too coarse. One such is 1.5i meV, at q = (0.5, 0.5, 0.33) in the reciprocal axes of the cell that is given, which may be a real instability or the interpolation's fault. No larger mesh was tried, by our limits on a calculation's memory and time."]}, "run_times": {"this_property": ["r²SCAN single point, 2 runs (14 atoms): 15 s (25 k-points) and 29 s (200 k-points) on 4 vCPUs (AMD EPYC).", "r²SCAN relaxation (14 atoms, 100 k-points, 2 steps): 8 s on 16 vCPUs (AMD EPYC).", "r²SCAN DFPT electron–phonon coupling with its ground state, Boltzmann resistivity and Eliashberg equations, stopped early after an imaginary phonon (14 atoms, 72 k-points, 9-point q-mesh): 89 min on 60 vCPUs (AMD EPYC).", "Together these used 90 vCPU-hours."]}}